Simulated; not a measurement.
{"film": "amorphous In–Ga–Zn oxide (In:Ga:Zn = 2:1:3)", "defect": "a proton", "series": "Protons in whole cells of amorphous In–Ga–Zn oxides, from film to film", "method": "Plane-wave PAW DFT in our DFT code, at the one k-point (¼, ¼, ¼) and at the film's own fixed lattice. r²SCAN found the structures, with the middle of a smooth cutoff at 330 eV in the searches and then at 540 eV. HSE06, DD-PBE0 and HISS are single points at those structures, at 510 eV. DD-PBE0 has 1/ε∞ = 0.26 of exact exchange, by the film's calculated ε∞, and HISS is a double range-separated hybrid. An even number of electrons was relaxed without spin, and then tested for a lower magnetic state in r²SCAN, but not in the hybrids. \"HSE06, relaxed\" has each structure converged again in HSE06. The search alone was at the k-point (½, ½, ½). A site is named by the metals about its O in the perfect film. The proton was relaxed from three starts on every O, and from more on the lower ones, with no anneal of the film. The hydride was relaxed in holes throughout the cell, and again about the lowest. A minimum or a hop wasn't kept if its atoms that move over 0.5 Å are 20 or more, and form a chain across the cell, and so join their own images. A glass can relax for good when it's disturbed. So at low or limiting minima the defect was undone and the film relaxed, and any gain of over 0.05 eV was added back there, and at each minimum that is nearer to that film than to the first. That test can miss a gain, so a low site may still owe some of its depth to one. It can also find a gain that a form hadn't taken, which puts that form too high. At −1, H was also searched throughout the cell as a hydroxyl beside two electrons that metals trap, mostly by drawing two metals together as the O between them made way. That search was at (¼, ¼, ¼), and passed over any form whose undoing left the glass itself lower. Each such form has its own correction for images. It had no hops, so how fast it arises is unknown. Hops between those minima were then tried in rounds, the likeliest to carry the flow first, by nudged elastic bands or from guessed saddles, and each saddle was converged and relaxed down both sides. It gets the lesser of their gains, and lies no lower than either. A converged elastic band also joins its own ends, at its top, and a low one that failed to was run longer, with twice the images. A band can step over a narrow saddle or a gain, or pass through a minimum or a hop that spans the cell, and so may join its ends too low. The search paired only minima whose O lie within 3.5 Å in the perfect film, and tried at most two hops between two O. But the film can shift two O together, so a last stage also allowed pairs whose O lie further apart, and any hop that was guessed to be low. It tried those that were likely to lower the way across, in up to six rounds. The long-range barrier is the top of the lowest way that was found from a site to its own periodic image, over the cell's lowest site, without the zero-point energy. The diffusivity D is that of one defect in equilibrium on the whole periodic network, as the mean of three axes. The search aims at the lowest way in any direction, so D is often that of one channel, which repeats from cell to cell. Rates are from harmonic transition-state theory with quantum modes and no thermal expansion, times Skodje and Truhlar's tunnelling factor for a parabolic barrier. A prefactor is one saddle's rate divided by exp(−barrier/kT), so it includes the zero-point energy, which the barrier leaves out. Every method's rate has r²SCAN's prefactor, in which any other mode within 15 cm⁻¹ of zero counts as 15. The modes are the whole cell's, at the search's settings. A site's share of the time includes its vibrations' free energy, and a rate from the lowest site counts only for that site's share. Only the sites and saddles that matter most were converged at 540 eV, and have their own hybrids and modes. The rest keep the search's energies, moved as those moved on average, though a hybrid can reorder them by a few tenths of an eV. A linear fit of ours, of the hybrids' energies to interatomic distances, then picked any further minima of charge +1 that a hybrid might put under the lowest, and up to three of those were converged too. One was passed over if it lay in another relaxed film, or if its own or a neighbour's undoing showed a gain in r²SCAN, or by that fit one of over half its depth in a hybrid. No value is the fit's. It also picked saddles to converge, where their assumed heights made a hybrid's way across seem too low or too high. A step's free energy is never taken as lower than that of either end. Where unconverged minima more than halved D in that way, the weightiest were converged too. A missed hop would make D too low, and a missed deeper site too high. A real film also has rarer and deeper sites than one cell, and other defects that trap, so fewer defects should move more slowly there. A formation energy has the Fermi level at the same method's conduction edge, with the atoms at rest, counts O from ½O₂ and H from ½H₂, and has Kumagai and Oba's correction for a charge's images, as the mean over the cell's converged structures at that charge. The level is the Fermi level at which the lowest forms that were found at the two charges tie, wherever they lie in the cell. It's counted from that edge, so one in the gap is negative. D at the edge is for the Fermi level at the conduction edge, if the proton freely becomes the cell's lowest hydride or, where that was searched, its lowest hydroxyl beside two trapped electrons, which are assumed not to move. It counts H's own three modes in each. A hydride can in fact hop, which may raise it by several decades where the (+1/−1) level is in the gap, while a lower form at −1 would lower it. In, Ga and Zn count as bonded to O within 2.65, 2.35 and 2.5 Å, and to H within 2.45, 2.2 and 2.25. A bond to O is broken or made if it passes that by 0.15 Å on both sides.", "film's_making": "The film is modelled by 7 cubic, periodic and stoichiometric cells of 162 atoms, with no surface and no hydrogen of their own. A learned potential cooled each from a melt, at 10 K/ps from 1,900 to 700 K, at no pressure. 3 more of this film's cells were dropped for beginning to crystallise. r²SCAN relaxed the cells to zero pressure, though a cube keeps a shear stress of about 1 GPa, and aged them: it put a vacancy (neutral, and +2) or a proton at each O, or a hydride beside each metal atom, relaxed, undid that and relaxed again, and kept any form that was over 0.04 eV lower with no O–O or metal–metal bond. A wider search can still find lower ones. A sputtered or ALD film isn't made so, and its structure may differ.", "known_errors": "In six cells of different compositions, r²SCAN's search went on with more starts at every O and about 70% more hops, but within its limits on which minima it pairs. That moved the barrier by at most 0.04 eV (3%), and D at 300 °C by at most 0.4 of a decade. An anneal by a learned potential, of 32 ps at up to 900 K, then led to a deeper site in two, by 0.12 and 0.18 eV (9 and 15% of the barrier, and about a decade in D), or in all six, by up to 0.5, if changes that span the cell count. In 14 cells the lowest site and the two weightiest saddles were converged again in a cell eight times as large, in r²SCAN at the lower cutoff and with no new search. The heights of 27 saddles moved by 0.12 eV (root mean square; 9% of the mean barrier), and by up to 0.3, while 1 didn't converge. None of those cells was of lowered density. Some of a site's depth in a hybrid may be a gain of the film's that r²SCAN lacks. The remaining tests were of single hops in such films. At the full cutoff and with opposite finite differences, 12 hops' r²SCAN prefactors moved by 0.08 of a decade (root mean square; 20%), but the harmonic approximation itself wasn't tested. At the same structures, 31 r²SCAN barriers differed in VASP by 0.05 eV (root mean square; 6%). Against the RPA at the same structures, 36 barriers of defects with H were on average 12% lower in r²SCAN, and 7 to 8% in HSE06 and DD-PBE0, while HISS's scattered by 12%. For 24 of bare vacancies, the root mean square difference was 5% in HSE06 and DD-PBE0, 10% in r²SCAN and 14% in HISS.", "lab_check": "For H⁺ in crystalline In₂O₃, HSE06's diffusivity at 450 °C was 6 times the measured one, within our bar of 30 times, but its activation energy was 44% (0.21 eV) too high, which misses our bar of 25%. In amorphous InGaZnO₄, HSE06's diffusivity (a geometric mean of eight cells) was off from four measured ones by a factor of 12 (from the logarithms' root mean square), within the bar of 30, being about 12 times too low at 100 °C and 19 times too high at 400. Its activation energy was 54% (0.44 eV) over the slope through those four, which misses the bar of 25%, and the other methods' were 46 to 68% over. The search was widened after the first comparison, in which HSE06 had a factor of 14 and 61%. The four are from one study, by way of a later paper's figure, of films rich in H whose ratio we took to be 1:1:1, and don't lie on one line: deuterium's slope up to 200 °C is 0.89 eV, and H's from 300 °C is 1.29. In crystalline ZnO, where we set no bar as measured slopes disagree, HSE06's diffusivity at 300 °C was about 85 times two measured ones, which traps may lower. Models of films' anneals and transistors' drift that were built on like calculations have missed their tests against measurements.", "cell": {"name": "cell 5", "atoms": "In24 Ga12 Zn36 O90", "side_Å": 12.71, "film's_density_g/cm³": 6.06, "defects_per_cm³": "5e+20"}, "search": "408 relaxations and 400 tried hops (40 of them in the last stage) gave 342 minima and 323 saddles that were kept. Of those, 6 sites and 13 tops were converged at 540 eV and kept, which in r²SCAN at 300 °C have 99% of the defect's time and 52% of the resistance. The main ones are given.", "lowest_sites": [{"site": "O 125 (InZn2)", "hydrogen": [{"nearest_O_Å": 1.002, "next_O_Å": 1.66, "between_those_O_Å": 2.64, "nearest_O's_metals": "Zn at 2.01 Å (4 O), Zn at 2.06 Å (4 O), In at 2.14 Å (5 O)", "Bader_charge_e": 0.63}], "film's_change": {"furthest_move": "O by 1.81 Å", "move_over_0.5_Å": "3 O and 1 Zn", "bonds_broken": "1 Ga–O and 2 Zn–O", "bonds_made": "1 Zn–O"}, "over_the_lowest_eV": {"r²SCAN": 0.0, "HSE06": 0.0, "DD-PBE0": 0.0, "HISS": 0.0, "HSE06, relaxed": 0.0}, "share_of_the_defect's_time_in_r²SCAN": {"100 °C": "40%", "400 °C": "28%"}}, {"site": "O 74 (In2Ga)", "hydrogen": [{"nearest_O_Å": 1.021, "next_O_Å": 1.53, "between_those_O_Å": 2.51, "nearest_O's_metals": "Ga at 2.00 Å (5 O), In at 2.13 Å (5 O)", "Bader_charge_e": 0.63}], "film's_change": {"furthest_move": "O by 0.34 Å"}, "over_the_lowest_eV": {"r²SCAN": 0.01, "HSE06": 0.02, "DD-PBE0": 0.02, "HISS": 0.06, "HSE06, relaxed": 0.02}, "share_of_the_defect's_time_in_r²SCAN": {"100 °C": "46%", "400 °C": "31%"}}], "lowest_way_across_in_r²SCAN": {"steps": 11, "sites": "O 98 (In2Ga), O 146 (In3Ga), O 136 (In2Zn), O 140 (In2Zn), O 160 (In4), O 130 (InGa2), O 98 (In2Ga)"}, "limiting_steps": [{"step": "the proton turns on its O", "top": "a saddle", "sites": ["In3"], "H_moves_Å": 2.31, "film's_change": {"furthest_move": "O by 0.56 Å", "move_over_0.5_Å": "1 O", "bonds_made": "1 In–O and 1 Zn–O"}, "hydrogen": [{"nearest_O_Å": 0.966, "next_O_Å": 2.14, "between_those_O_Å": 2.89, "nearest_O's_metals": "In at 2.16 Å (6 O), In at 2.25 Å (6 O)", "Bader_charge_e": 0.53}], "atoms_within_3.5_Å_of_the_moving_H_xyz": "H 0.00 0.00 0.00; O 0.44 -0.43 -0.74; O -0.11 -0.43 2.10; In -1.90 -0.80 0.93; In 1.89 1.17 -0.83; O 0.05 2.46 -1.20; O -2.46 1.21 0.29; Zn 1.04 -2.03 1.74; O 2.01 1.68 1.24; In -0.33 -1.26 -2.69; O -1.07 -2.93 0.26; Ga -1.82 2.56 -0.83; O -0.91 0.63 -3.26", "imaginary_wavenumber_cm⁻¹": 498, "over_the_lowest_site_eV": {"r²SCAN": 1.5, "HSE06": 1.65, "DD-PBE0": 1.66, "HISS": 1.88, "HSE06, relaxed": 1.67}, "prefactor_from_r²SCAN's_lowest_site_THz": {"100 °C": 150.0, "200 °C": 120.0, "300 °C": 110.0, "400 °C": 100.0}, "share_of_the_network's_resistance_in_r²SCAN": {"100 °C": "29%", "400 °C": "7%"}}, {"step": "the proton turns on its O", "top": "a saddle", "sites": ["In4"], "H_moves_Å": 1.8, "film's_change": {"furthest_move": "In by 0.64 Å", "move_over_0.5_Å": "1 In", "bonds_broken": "1 In–O"}, "hydrogen": [{"nearest_O_Å": 0.966, "next_O_Å": 1.99, "between_those_O_Å": 2.72, "nearest_O's_metals": "In at 2.21 Å (5 O), In at 2.23 Å (5 O), In at 2.46 Å (5 O)", "Bader_charge_e": 0.53}], "atoms_within_3.5_Å_of_the_moving_H_xyz": "H 0.00 0.00 0.00; O 0.20 0.76 -0.56; O -0.68 -1.81 -0.49; In -0.46 -1.64 1.57; O -1.56 0.22 1.71; In -1.68 1.63 0.22; In 0.78 -1.27 -1.81; In 2.36 1.21 -0.27; O 1.60 -1.73 1.72; O 2.33 0.78 1.77; O 2.43 0.03 -2.12", "imaginary_wavenumber_cm⁻¹": 304, "over_the_lowest_site_eV": {"r²SCAN": 1.28, "HSE06": 1.25, "DD-PBE0": 1.25, "HISS": 1.28, "HSE06, relaxed": 1.26}, "prefactor_from_r²SCAN's_lowest_site_THz": {"100 °C": 4.7, "200 °C": 4.9, "300 °C": 5.1, "400 °C": 5.4}, "share_of_the_network's_resistance_in_r²SCAN": {"100 °C": "2%", "400 °C": "11%"}}, {"step": "the proton moves to another O", "top": "a saddle", "sites": ["In2Zn", "In4"], "H_moves_Å": 1.55, "film's_change": {"furthest_move": "In by 0.67 Å", "move_over_0.5_Å": "1 In and 1 O", "bonds_broken": "2 In–O"}, "hydrogen": [{"nearest_O_Å": 1.162, "next_O_Å": 1.27, "between_those_O_Å": 2.38, "nearest_O's_metals": "Zn at 2.05 Å (5 O), In at 2.11 Å (5 O), In at 2.15 Å (5 O)", "Bader_charge_e": 0.59}], "atoms_within_3.5_Å_of_the_moving_H_xyz": "H 0.00 0.00 0.00; O -0.19 -1.15 -0.02; O 0.66 1.08 -0.02; In 1.41 -0.81 -1.35; In 0.16 -0.98 2.09; In -1.02 2.15 0.75; O -1.09 0.74 2.27; Zn -1.98 -2.03 -0.45; O -3.04 -0.56 0.37; In 2.76 1.63 0.29; O 0.48 -0.76 -3.14; O 2.19 -1.21 2.24; O -1.88 2.67 -1.07; O 3.00 0.54 -1.62", "imaginary_wavenumber_cm⁻¹": 801, "over_the_lowest_site_eV": {"r²SCAN": 1.38, "HSE06": 1.37, "DD-PBE0": 1.37, "HISS": 1.44, "HSE06, relaxed": 1.38}, "prefactor_from_r²SCAN's_lowest_site_THz": {"100 °C": 200.0, "200 °C": 95.0, "300 °C": 61.0, "400 °C": 45.0}, "share_of_the_network's_resistance_in_r²SCAN": {"100 °C": "1%", "400 °C": "7%"}}, {"step": "the proton turns on its O", "top": "a saddle", "sites": ["In2Ga"], "H_moves_Å": 2.2, "film's_change": {"furthest_move": "O by 0.79 Å", "move_over_0.5_Å": "3 O and 1 In", "bonds_broken": "1 In–O", "bonds_made": "1 In–O and 1 Ga–O"}, "hydrogen": [{"nearest_O_Å": 0.968, "next_O_Å": 2.01, "between_those_O_Å": 2.68, "nearest_O's_metals": "Ga at 1.90 Å (4 O), In at 2.15 Å (6 O)", "Bader_charge_e": 0.57}], "atoms_within_3.5_Å_of_the_moving_H_xyz": "H 0.00 0.00 0.00; O 0.52 -0.78 -0.24; O -1.48 0.00 1.36; Ga 1.27 -0.92 1.49; In -2.25 0.27 -0.50; O 1.25 0.92 1.80; In 0.12 -2.22 -1.79; O -1.69 -0.91 -2.19; O -2.12 2.17 -1.04; O 0.47 -2.20 2.50; O 1.02 -0.79 -3.14; O 3.07 -1.04 1.00; In 1.58 1.26 -2.74; O 3.09 0.71 -1.30; Zn 0.73 2.86 1.84", "imaginary_wavenumber_cm⁻¹": 240, "over_the_lowest_site_eV": {"r²SCAN": 1.5, "HSE06": 1.57, "DD-PBE0": 1.57, "HISS": 1.68, "HSE06, relaxed": 1.59}, "prefactor_from_r²SCAN's_lowest_site_THz": {"100 °C": 22.0, "200 °C": 22.0, "300 °C": 22.0, "400 °C": 22.0}, "share_of_the_network's_resistance_in_r²SCAN": {"100 °C": "4%", "400 °C": "4%"}, "sets_the_barrier_in": ["r²SCAN", "HSE06", "DD-PBE0", "HISS", "HSE06, relaxed"]}], "long-range_barrier_eV": {"r²SCAN": 1.5, "HSE06": 1.57, "DD-PBE0": 1.57, "HISS": 1.68, "HSE06, relaxed": 1.59}, "its_range_across_methods": {"eV": 0.18, "percent_of_their_mean": 11}, "that_barrier_plus_the_lowest_site's_formation_energy_eV": {"r²SCAN": -0.04, "HSE06": 0.19, "DD-PBE0": 0.53, "HISS": 0.57, "HSE06, relaxed": 0.24}, "level_(+1/−1)_between_the_lowest_forms,_with_H⁻_alone_at_−1,_from_the_conduction_edge_eV": {"r²SCAN": 1.1, "HSE06": 0.96, "DD-PBE0": 0.61, "HISS": 0.61, "HSE06, relaxed": 0.91}, "that_level_with_the_lower_of_H⁻_and_a_hydroxyl_beside_two_trapped_electrons_eV": {"r²SCAN": 0.99, "HSE06": 0.86, "DD-PBE0": 0.54, "HISS": 0.61, "HSE06, relaxed": 0.8}, "methods_agree_on_that_one's_sign": true, "note_on_it": "In r²SCAN it rests on a shallow trap, whose electrons the band may take in a larger cell.", "diffusivity": {"100 °C": {"log10_of_D_in_cm²/s": {"r²SCAN": -20.9, "HSE06": -21.5, "DD-PBE0": -21.5, "HISS": -22.6, "HSE06, relaxed": -21.6}, "range_in_decades": 1.8, "log10_of_D_at_the_edge": "the same", "proton's_over_deuteron's_in_r²SCAN": 1.7}, "200 °C": {"log10_of_D_in_cm²/s": {"r²SCAN": -16.8, "HSE06": -17.1, "DD-PBE0": -17.2, "HISS": -18.0, "HSE06, relaxed": -17.2}, "range_in_decades": 1.3, "log10_of_D_at_the_edge": "the same", "proton's_over_deuteron's_in_r²SCAN": 1.6}, "300 °C": {"log10_of_D_in_cm²/s": {"r²SCAN": -14.1, "HSE06": -14.3, "DD-PBE0": -14.4, "HISS": -15.0, "HSE06, relaxed": -14.4}, "range_in_decades": 0.9, "log10_of_D_at_the_edge": "the same", "proton's_over_deuteron's_in_r²SCAN": 1.6}, "400 °C": {"log10_of_D_in_cm²/s": {"r²SCAN": -12.2, "HSE06": -12.3, "DD-PBE0": -12.4, "HISS": -12.9, "HSE06, relaxed": -12.4}, "range_in_decades": 0.7, "log10_of_D_at_the_edge": "the same", "proton's_over_deuteron's_in_r²SCAN": 1.5}}, "Arrhenius_fit_of_D": {"activation_energy_eV": {"r²SCAN": 1.45, "HSE06": 1.52, "DD-PBE0": 1.52, "HISS": 1.62, "HSE06, relaxed": 1.53}, "log10_of_D0_in_cm²/s": {"r²SCAN": -1.4, "HSE06": -1.0, "DD-PBE0": -1.0, "HISS": -0.8, "HSE06, relaxed": -1.0}}, "notes": ["The defect was undone at 32 minima of charge +1, and the film gained under 0.05 eV at each.", "The last stage ended with some hops still worth trying."], "run_times": ["rough r²SCAN relaxations of a search, in our DFT code, 30 runs (162 atoms): 49 to 237 s each on 4 vCPUs (AMD EPYC, Intel Xeon).", "rough r²SCAN searches for saddles, from guesses or nudged elastic bands, with their descents, in our DFT code, 120 runs (163 atoms): 781 to 3,753 s each on 4 vCPUs (AMD EPYC, Intel Xeon).", "rough r²SCAN searches for saddles, from guesses or nudged elastic bands, with their descents, in our DFT code, 40 runs (163 atoms): 57 to 787 s each on 8 vCPUs (AMD EPYC, Intel Xeon).", "rough r²SCAN relaxations of a search, in our DFT code, 8 runs (162 atoms): 33 to 141 s each on 8 vCPUs (AMD EPYC, Intel Xeon).", "r²SCAN relaxation and single point, in our DFT code, 6 runs (163 atoms): 162 to 1,551 s each on 8 vCPUs (AMD EPYC, Intel Xeon).", "single points in HSE06, DD-PBE0, HISS, with the search for lower states, in our DFT code, 11 runs (163 atoms): 568 to 1,684 s each on 16 vCPUs (AMD EPYC, Intel Xeon).", "HSE06 relaxation and single point, in our DFT code, 6 runs (163 atoms): 343 to 674 s each on 16 vCPUs (AMD EPYC, Intel Xeon).", "the whole cell's rough r²SCAN force constants, by finite differences, in our DFT code, 13 runs (163 atoms): 5,583 to 19,360 s each on 4 vCPUs (AMD EPYC, Intel Xeon).", "r²SCAN saddle search and single point, in our DFT code, 13 runs (163 atoms): 186 to 1,795 s each on 8 vCPUs (AMD EPYC, Intel Xeon).", "HSE06 saddle search and single point, in our DFT code, 10 runs (163 atoms): 28 to 41 s each on one H100.", "HSE06 saddle search and single point, in our DFT code, 3 runs (163 atoms): 846 to 925 s each on 16 vCPUs (AMD EPYC, Intel Xeon).", "single points in HSE06, DD-PBE0, HISS, with the search for lower states, in our DFT code, 8 runs (163 atoms): 40 to 77 s each on one H100.", "the whole cell's rough r²SCAN force constants, by finite differences, in our DFT code, 6 runs (163 atoms): 136 to 185 s each on one H100.", "the molecule H₂ in each method, in our DFT code (2 atoms): 46 s on one H200."]}